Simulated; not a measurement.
{"formula": "NaAuThSe3", "space_group": "Cmcm", "property": "refractive index and optical absorption", "method": {"name": "r²SCAN+rVV10 by independent particles, moved to HSE06's gap, without excitons, local fields, phonons or spin–orbit coupling", "program": "dft", "known_error": "In our tests on 54 crystals with direct gaps over 1.2 eV, it missed the refractive index measured below the gap by 3% on average, while Abbe numbers were about a quarter too high, and absorption near the edge was often only half the measured."}, "notes": ["If p, d or f levels of Au form a band edge, spin–orbit coupling mixes them, which can shrink the spread between polarisations.", "The onsets share the error of HSE06's gap. In our tests on 150 semiconductors to which it gave 1 to 4 eV, HSE06 missed the measured gap by 0.3 eV on average, and was up to about 1 eV too narrow in ionic ones.", "The remaining notes are on the crystal's structure and ground state.", "The gap in r²SCAN+rVV10 is typically 20 to 30% too narrow, by our tests."], "caution": "Some of these results are doubtful; see the notes after them.", "structure": {"cell": {"a": 4.172, "b": 13.614, "c": 10.846}, "sites": [["Na", "4c", 0, 0.2398, 0.25], ["Au", "4c", 0, 0.5312, 0.25], ["Th", "4a", 0, 0, 0], ["Se", "4c", 0, 0.9085, 0.25], ["Se", "8f", 0, 0.3563, 0.5588]], "relaxed_in": "r²SCAN+rVV10", "starting_structure": "a calculated one from the Open Quantum Materials Database"}, "values": {"refractive_index_at_long_wavelengths": 2.69, "electronic_permittivity": 7.26, "refractive_index_at_589_nm": 3.01, "refractive_index_at_589_nm_by_polarisation": {"along a": 3.14, "along b": 2.9, "along c": 2.99}, "birefringence_at_long_wavelengths": 0.139, "birefringence_at_589_nm": 0.245, "abbe_number": null, "onset_of_direct_absorption_at_1_per_μm_eV": 2.27, "onset_above_band_gap_eV": 0.15, "onset_of_direct_absorption_at_10_per_μm_eV": 2.99, "direct_absorption_at_589_nm_per_μm": 0, "efficiency_of_an_ideal_solar_cell_0.5_μm_thick_by_direct_absorption_percent": 16.9}, "ground_state": {"method": "r²SCAN+rVV10", "program": "dft", "energy_above_hull_meV_per_atom": 64, "magnetic_order": "none"}, "notes_on_the_results": {"notes": ["Every transition is moved up by 0.46 eV, which makes the least direct gap 2.11 eV, as in HSE06. That is also its band gap.", "The transition across r²SCAN+rVV10's least direct gap, at Γ, is allowed: its Kane energy 2|p|²/m is 1.77 eV, as a mean over polarisations (5.3 along a, 0.00 along b and 0.00 along c).", "Some polarisation reaches 1 per μm at 2.14 eV, and at 2.53 eV all of them do, a spread of 0.39 eV. By axis, it is first reached at 2.14 eV along a, 2.30 eV along b and 2.53 eV along c.", "Up to 9 eV, the mean ε₂, smoothed by 0.1 eV, has peaks of 11 at 3.9 eV and 7.9 at 7.7 eV.", "The mean index rises by 0.2680 from 656 to 486 nm, for an Abbe number of 7.5, which doesn't count, since the crystal absorbs at or near those wavelengths.", "Sunlight (AM1.5G) offers 12.2 mA/cm² above the band gap of 2.11 eV, of which a film 500 nm thick on a mirror, with no reflection at its front, absorbs 10.2. With only the radiative loss of a perfect absorber with that gap, a film's efficiency would be 16.9%.", "Spin–orbit coupling, which is left out, narrows the least direct gap by 0.07 eV, and may move the onsets by as much. The absorption at 589 nm could then be much stronger."]}, "run_times": {"this_property": ["HSE06 single point with band energies (12 atoms, 48 k-points, bands at 1 k-point): 25 s on 16 vCPUs (AMD EPYC).", "r²SCAN+rVV10 single point with independent-particle optics (12 atoms, 81 k-points, 169 bands, k·p interpolation between the k-points): 2.2 min on 4 vCPUs (Intel Xeon).", "r²SCAN+rVV10 single point with independent-particle optics (12 atoms, 81 k-points, 1 k-point for the optics, 46 empty bands): 45 s on 4 vCPUs (Intel Xeon).", "Together these used 18 vCPU-minutes."]}}